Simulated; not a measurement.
{"series": "Dopants on 6.25% of the Si sites of SiGe (1.5×10²¹ cm⁻³)", "what_changes": "the dopant", "about": "These values are gathered from the members' own records, and the series may have further members that aren't given here. A pair of members is compared in the methods that have both. The methods disagree on it if two put it in opposite orders, each by more than any stated margin, and it's otherwise too close to tell if one is within that margin. Signs are counted likewise. A percentage is null where the mean size is within the margin. Agreement between methods doesn't show that they're right.", "quantities": [{"quantity": "free electrons for each dopant, with holes negative", "methods_and_checks": ["Plane-wave PAW calculations in VASP 6.6.1 (our patched build) of ordered supercells with the undoped lattice, on r²SCAN's structures (with rVV10 in a layered host), with no spin–orbit coupling. Our own script unfolds their bands onto the host's."], "agreement": {"margin": 0.15, "all methods": {"on_each_pair's_order": {"agree": 119, "disagree": 0, "too_close_to_tell": 34}}, "r²SCAN against TASK": {"on_each_pair's_order": {"agree": 106, "disagree": 0, "too_close_to_tell": 30}, "mean_difference": 0.0, "mean_absolute_difference_as_percent_of_the_mean_size": 0.0}, "LAK against TASK": {"on_each_pair's_order": {"agree": 105, "disagree": 0, "too_close_to_tell": 31}, "mean_difference": 0.0, "mean_absolute_difference_as_percent_of_the_mean_size": 0.0}, "HSE06 against TASK": {"on_each_pair's_order": {"agree": 83, "disagree": 0, "too_close_to_tell": 22}, "mean_difference": 0.0, "mean_absolute_difference_as_percent_of_the_mean_size": 0.0}}}, {"quantity": "the gap between the cell's own filled and empty bands, at the undoped lattice, in eV", "methods_and_checks": ["Plane-wave PAW calculations in VASP 6.6.1 (our patched build) of ordered supercells with the undoped lattice, on r²SCAN's structures (with rVV10 in a layered host), with no spin–orbit coupling. Our own script unfolds their bands onto the host's. It's over the k-points that were run, and counts the dopant's own bands. It's negative where they overlap, and isn't given where the carriers are clearly free or a band is partly filled."], "agreement": {"margin": 0.01, "all methods": {"on_each_pair's_order": {"agree": 14, "disagree": 0, "too_close_to_tell": 1}}, "r²SCAN against HSE06": {"on_each_pair's_order": {"agree": 15, "disagree": 0}, "mean_difference": -0.25, "mean_absolute_difference_as_percent_of_the_mean_size": 42.7}, "TASK against HSE06": {"on_each_pair's_order": {"agree": 14, "disagree": 0, "too_close_to_tell": 1}, "mean_difference": -0.0547, "mean_absolute_difference_as_percent_of_the_mean_size": 11.9}, "LAK against HSE06": {"on_each_pair's_order": {"agree": 15, "disagree": 0}, "mean_difference": -0.029, "mean_absolute_difference_as_percent_of_the_mean_size": 6.0}}}, {"quantity": "the change in the gap between the host's band edges, at the undoped lattice, in eV", "methods_and_checks": ["Plane-wave PAW calculations in VASP 6.6.1 (our patched build) of ordered supercells with the undoped lattice, on r²SCAN's structures (with rVV10 in a layered host), with no spin–orbit coupling. Our own script unfolds their bands onto the host's. None of these functionals has the carriers' dynamical screening, which narrows a real doped crystal's gap, and only the hybrid has part of their exchange. The gap's narrowing by carriers missed our check: for Si in β-Ga₂O₃ and Zn in GaAs, HSE06 gave only about 12% of that inferred from measurements, and the meta-GGAs about 5%. For 11 isovalent dopants in tetrahedral hosts and In₂O₃, HSE06's change of gap, with the lattice free, always had the measured sign, and a median error of 0.02 eV, or 18% (15 to 34% in the meta-GGAs). It missed our check on the differences between one host's dopants. The array's shape matters. For 147 dopants in two shapes of cell, scaled to one concentration, r²SCAN's change of gap differed by a median of 0.012 eV (28% of it), and for one in ten by over 0.04 eV, or more than its own size. The edges are the host's own, at Γ and at 0.83 of the way from Γ to X, and each is the mean of any states that the dopant splits, at one k-point of the cell. Its own states, a split-off one or another valley may lie further into the gap."], "agreement": {"margin": 0.01, "all methods": {"on_each_pair's_order": {"agree": 108, "disagree": 1, "too_close_to_tell": 10}}, "HSE06 against r²SCAN": {"on_each_pair's_order": {"agree": 84, "disagree": 1, "too_close_to_tell": 6}, "mean_difference": -0.0366, "mean_absolute_difference_as_percent_of_the_mean_size": 34.5}, "TASK against r²SCAN": {"on_each_pair's_order": {"agree": 97, "disagree": 1, "too_close_to_tell": 7}, "mean_difference": -0.0196, "mean_absolute_difference_as_percent_of_the_mean_size": 16.5}, "LAK against r²SCAN": {"on_each_pair's_order": {"agree": 98, "disagree": 0, "too_close_to_tell": 7}, "mean_difference": -0.0274, "mean_absolute_difference_as_percent_of_the_mean_size": 24.8}}}, {"quantity": "the change in the gap once the lattice is free, in eV", "methods_and_checks": ["Plane-wave PAW calculations in VASP 6.6.1 (our patched build) of ordered supercells with the undoped lattice, on r²SCAN's structures (with rVV10 in a layered host), with no spin–orbit coupling. Our own script unfolds their bands onto the host's. None of these functionals has the carriers' dynamical screening, which narrows a real doped crystal's gap, and only the hybrid has part of their exchange. The gap's narrowing by carriers missed our check: for Si in β-Ga₂O₃ and Zn in GaAs, HSE06 gave only about 12% of that inferred from measurements, and the meta-GGAs about 5%. For 11 isovalent dopants in tetrahedral hosts and In₂O₃, HSE06's change of gap, with the lattice free, always had the measured sign, and a median error of 0.02 eV, or 18% (15 to 34% in the meta-GGAs). It missed our check on the differences between one host's dopants. The array's shape matters. For 147 dopants in two shapes of cell, scaled to one concentration, r²SCAN's change of gap differed by a median of 0.012 eV (28% of it), and for one in ten by over 0.04 eV, or more than its own size. The edges are the host's own, at Γ and at 0.83 of the way from Γ to X, and each is the mean of any states that the dopant splits, at one k-point of the cell. Its own states, a split-off one or another valley may lie further into the gap. To that is added the undoped host's change of gap, in r²SCAN, under the strain that would free the doped cell."], "agreement": {"margin": 0.01, "all methods": {"on_each_pair's_order": {"agree": 102, "disagree": 5, "too_close_to_tell": 12}}, "HSE06 against r²SCAN": {"on_each_pair's_order": {"agree": 75, "disagree": 2, "too_close_to_tell": 14}, "mean_difference": -0.0366, "mean_absolute_difference_as_percent_of_the_mean_size": 38.5}, "TASK against r²SCAN": {"on_each_pair's_order": {"agree": 90, "disagree": 2, "too_close_to_tell": 13}, "mean_difference": -0.0195, "mean_absolute_difference_as_percent_of_the_mean_size": 18.3}, "LAK against r²SCAN": {"on_each_pair's_order": {"agree": 95, "disagree": 0, "too_close_to_tell": 10}, "mean_difference": -0.0273, "mean_absolute_difference_as_percent_of_the_mean_size": 27.0}}}, {"quantity": "the Fermi level's depth into the valence band, in eV", "methods_and_checks": ["Plane-wave PAW calculations in VASP 6.6.1 (our patched build) of ordered supercells with the undoped lattice, on r²SCAN's structures (with rVV10 in a layered host), with no spin–orbit coupling. Our own script unfolds their bands onto the host's. The rise of the absorption edge, or of the Fermi level over the valence edge, missed our check: for 10 donors in oxides and GaN, HSE06's was always above the measured one, by a median of 0.24 eV, or 82%, and the meta-GGAs' by 0.23 to 0.29 eV. It had the right order in 39 of the 41 pairs of one lab's samples that differ by over 0.05 eV. Between two shapes of cell, for 120 donors and acceptors in r²SCAN, the dopant's effect on the Fermi level differed by a median of 0.006 eV (2% of its depth), and for one in ten by over 0.04 eV (9%). Its effect on the mass differed by under 4% of the mass for nine in ten."]}, {"quantity": "the holes' optical mass, in free electron masses", "methods_and_checks": ["Plane-wave PAW calculations in VASP 6.6.1 (our patched build) of ordered supercells with the undoped lattice, on r²SCAN's structures (with rVV10 in a layered host), with no spin–orbit coupling. Our own script unfolds their bands onto the host's. The masses missed our check against measured plasma energies: for 10 pairs of host and dopant, HSE06's median error was 32%, and the meta-GGAs' 19 to 34%. In HSE06, Mo in In₂O₃ got no mass, and counts as a miss. P in Ge was within 1%, Sn in In₂O₃ about 10% too light, C in GaAs 45% too heavy, and Nb in SrTiO₃ 65% too light. Two labs' masses for Al in ZnO themselves differ by a factor of 1.8. Between two shapes of cell, for 120 donors and acceptors in r²SCAN, the dopant's effect on the Fermi level differed by a median of 0.006 eV (2% of its depth), and for one in ten by over 0.04 eV (9%). Its effect on the mass differed by under 4% of the mass for nine in ten."], "agreement": {"margin": 0.03, "all methods": {"on_each_pair's_order": {"agree": 5, "disagree": 0, "too_close_to_tell": 10}}, "HSE06 against LAK": {"on_each_pair's_order": {"agree": 5, "disagree": 0, "too_close_to_tell": 10}, "mean_difference": -0.0202, "mean_absolute_difference_as_percent_of_the_mean_size": 5.4}, "r²SCAN against LAK": {"on_each_pair's_order": {"agree": 5, "disagree": 0, "too_close_to_tell": 10}, "mean_difference": -0.0175, "mean_absolute_difference_as_percent_of_the_mean_size": 4.7}, "TASK against LAK": {"on_each_pair's_order": {"agree": 5, "disagree": 0, "too_close_to_tell": 10}, "mean_difference": -0.0427, "mean_absolute_difference_as_percent_of_the_mean_size": 11.5}}}, {"quantity": "the holes' optical mass over that of the undoped host's rigid bands with as many, less one, in %", "methods_and_checks": ["Plane-wave PAW calculations in VASP 6.6.1 (our patched build) of ordered supercells with the undoped lattice, on r²SCAN's structures (with rVV10 in a layered host), with no spin–orbit coupling. Our own script unfolds their bands onto the host's. Between two shapes of cell, for 120 donors and acceptors in r²SCAN, the dopant's effect on the Fermi level differed by a median of 0.006 eV (2% of its depth), and for one in ten by over 0.04 eV (9%). Its effect on the mass differed by under 4% of the mass for nine in ten."], "agreement": {"margin": 8.0, "all methods": {"on_each_pair's_order": {"agree": 0, "disagree": 0, "too_close_to_tell": 15}}, "HSE06 against LAK": {"on_each_pair's_order": {"agree": 0, "disagree": 0, "too_close_to_tell": 15}, "mean_difference": -1.5, "mean_absolute_difference_as_percent_of_the_mean_size": null}, "r²SCAN against LAK": {"on_each_pair's_order": {"agree": 0, "disagree": 0, "too_close_to_tell": 15}, "mean_difference": -0.333, "mean_absolute_difference_as_percent_of_the_mean_size": null}, "TASK against LAK": {"on_each_pair's_order": {"agree": 0, "disagree": 0, "too_close_to_tell": 15}, "mean_difference": 0.0, "mean_absolute_difference_as_percent_of_the_mean_size": null}}}, {"quantity": "the lattice's mean linear strain over the dopants' density, in Å³", "methods_and_checks": [{"for": ["Be", "B", "C", "N", "O", "Mg", "Al", "S", "V", "Mn", "Zn", "Ga", "Se", "Cd", "In", "Sn", "Tl", "Pb"], "about": "r²SCAN in VASP 6.6.1 (our patched build): the stress of an ordered supercell, relaxed at the undoped lattice, over the host's stiffness. Against measured lattices, for 17 dopants in Si, Ge, diamond, GaAs, GaSb and two oxides, the median error in the strain over the dopants' density was 0.25 Å³, or 9%, with every sign right, which passed our check. In those oxides, Nb's in SrTiO₃ was 1% too large, and Sn's in In₂O₃ 37% too small. It has no layered host."}, {"for": ["P", "Sb", "Bi"], "about": "r²SCAN in VASP 6.6.1 (our patched build): the stress of an ordered supercell, relaxed at the undoped lattice, over the host's stiffness. Against measured lattices, for 17 dopants in Si, Ge, diamond, GaAs, GaSb and two oxides, the median error in the strain over the dopants' density was 0.25 Å³, or 9%, with every sign right, which passed our check. In those oxides, Nb's in SrTiO₃ was 1% too large, and Sn's in In₂O₃ 37% too small. It has no layered host. "}]}, {"quantity": "the scattering potential for holes, in eV Å³", "methods_and_checks": ["Plane-wave PAW calculations in VASP 6.6.1 (our patched build) of ordered supercells with the undoped lattice, on r²SCAN's structures (with rVV10 in a layered host), with no spin–orbit coupling. Our own script unfolds their bands onto the host's. The array folds host states near the valence edge onto each other, and the dopant's self-consistent potential mixes them. The scattering potential is the root-mean-square matrix element between those that first become nearly level, about 0.36 eV from the edge and 0.80 Å⁻¹ apart, times the cell's volume. Where a second band is nearly level at the same wavevector, the mean includes the element with it too, which may be zero by symmetry. In the Born approximation the rate of scattering between them goes as its square. It isn't a mobility, and says nothing of scattering between other states. It's left out where the dopant mixes them strongly with further levels. It hasn't been checked against measurements."], "agreement": {"margin": 10.0, "all methods": {"on_each_pair's_order": {"agree": 34, "disagree": 0, "too_close_to_tell": 2}}, "TASK against r²SCAN": {"on_each_pair's_order": {"agree": 34, "disagree": 0, "too_close_to_tell": 2}, "mean_difference": 12.0, "mean_absolute_difference_as_percent_of_the_mean_size": 9.2}, "LAK against r²SCAN": {"on_each_pair's_order": {"agree": 26, "disagree": 0, "too_close_to_tell": 2}, "mean_difference": 12.1, "mean_absolute_difference_as_percent_of_the_mean_size": 10.1}, "HSE06 against r²SCAN": {"on_each_pair's_order": {"agree": 19, "disagree": 0, "too_close_to_tell": 2}, "mean_difference": 9.57, "mean_absolute_difference_as_percent_of_the_mean_size": 6.9}}}, {"quantity": "the Fermi level's depth into the conduction band, in eV", "methods_and_checks": ["Plane-wave PAW calculations in VASP 6.6.1 (our patched build) of ordered supercells with the undoped lattice, on r²SCAN's structures (with rVV10 in a layered host), with no spin–orbit coupling. Our own script unfolds their bands onto the host's. The rise of the absorption edge, or of the Fermi level over the valence edge, missed our check: for 10 donors in oxides and GaN, HSE06's was always above the measured one, by a median of 0.24 eV, or 82%, and the meta-GGAs' by 0.23 to 0.29 eV. It had the right order in 39 of the 41 pairs of one lab's samples that differ by over 0.05 eV. Between two shapes of cell, for 120 donors and acceptors in r²SCAN, the dopant's effect on the Fermi level differed by a median of 0.006 eV (2% of its depth), and for one in ten by over 0.04 eV (9%). Its effect on the mass differed by under 4% of the mass for nine in ten."], "agreement": {"margin": 0.03, "all methods": {"on_each_pair's_order": {"agree": 0, "disagree": 0, "too_close_to_tell": 3}}, "r²SCAN against HSE06": {"on_each_pair's_order": {"agree": 0, "disagree": 0, "too_close_to_tell": 3}, "mean_difference": -0.0167, "mean_absolute_difference_as_percent_of_the_mean_size": 4.6}, "TASK against HSE06": {"on_each_pair's_order": {"agree": 0, "disagree": 0, "too_close_to_tell": 3}, "mean_difference": -0.002, "mean_absolute_difference_as_percent_of_the_mean_size": 2.2}, "LAK against HSE06": {"on_each_pair's_order": {"agree": 0, "disagree": 0, "too_close_to_tell": 3}, "mean_difference": -0.0303, "mean_absolute_difference_as_percent_of_the_mean_size": 8.4}}}, {"quantity": "the electrons' optical mass, in free electron masses", "methods_and_checks": ["Plane-wave PAW calculations in VASP 6.6.1 (our patched build) of ordered supercells with the undoped lattice, on r²SCAN's structures (with rVV10 in a layered host), with no spin–orbit coupling. Our own script unfolds their bands onto the host's. The masses missed our check against measured plasma energies: for 10 pairs of host and dopant, HSE06's median error was 32%, and the meta-GGAs' 19 to 34%. In HSE06, Mo in In₂O₃ got no mass, and counts as a miss. P in Ge was within 1%, Sn in In₂O₃ about 10% too light, C in GaAs 45% too heavy, and Nb in SrTiO₃ 65% too light. Two labs' masses for Al in ZnO themselves differ by a factor of 1.8. Between two shapes of cell, for 120 donors and acceptors in r²SCAN, the dopant's effect on the Fermi level differed by a median of 0.006 eV (2% of its depth), and for one in ten by over 0.04 eV (9%). Its effect on the mass differed by under 4% of the mass for nine in ten."], "agreement": {"margin": 0.03, "all methods": {"on_each_pair's_order": {"agree": 0, "disagree": 0, "too_close_to_tell": 3}}, "r²SCAN against HSE06": {"on_each_pair's_order": {"agree": 0, "disagree": 0, "too_close_to_tell": 3}, "mean_difference": 0.019, "mean_absolute_difference_as_percent_of_the_mean_size": 5.0}, "TASK against HSE06": {"on_each_pair's_order": {"agree": 0, "disagree": 0, "too_close_to_tell": 3}, "mean_difference": 0.008, "mean_absolute_difference_as_percent_of_the_mean_size": 2.1}, "LAK against HSE06": {"on_each_pair's_order": {"agree": 0, "disagree": 0, "too_close_to_tell": 3}, "mean_difference": 0.0343, "mean_absolute_difference_as_percent_of_the_mean_size": 9.1}}}, {"quantity": "the electrons' optical mass over that of the undoped host's rigid bands with as many, less one, in %", "methods_and_checks": ["Plane-wave PAW calculations in VASP 6.6.1 (our patched build) of ordered supercells with the undoped lattice, on r²SCAN's structures (with rVV10 in a layered host), with no spin–orbit coupling. Our own script unfolds their bands onto the host's. Between two shapes of cell, for 120 donors and acceptors in r²SCAN, the dopant's effect on the Fermi level differed by a median of 0.006 eV (2% of its depth), and for one in ten by over 0.04 eV (9%). Its effect on the mass differed by under 4% of the mass for nine in ten."], "agreement": {"margin": 8.0, "all methods": {"on_each_pair's_order": {"agree": 0, "disagree": 0, "too_close_to_tell": 3}}, "r²SCAN against HSE06": {"on_each_pair's_order": {"agree": 0, "disagree": 0, "too_close_to_tell": 3}, "mean_difference": 1.33, "mean_absolute_difference_as_percent_of_the_mean_size": null}, "TASK against HSE06": {"on_each_pair's_order": {"agree": 0, "disagree": 0, "too_close_to_tell": 3}, "mean_difference": 1.0, "mean_absolute_difference_as_percent_of_the_mean_size": null}, "LAK against HSE06": {"on_each_pair's_order": {"agree": 0, "disagree": 0, "too_close_to_tell": 3}, "mean_difference": 2.0, "mean_absolute_difference_as_percent_of_the_mean_size": null}}}]}